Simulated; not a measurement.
{"formula": "Sr2MgWO6", "space_group": "P2_1/c", "property": "orbital make-up of the electronic states", "method": {"name": "r²SCAN, with Löwdin's projections of the states", "program": "our DFT code", "known_error": "In our tests on 61 crystals, our DFT code and VASP agreed within 0.05 eV on a centre and 1 point on a share nine times in ten, but another choice of orbitals often changes a share by 10 to 60% of itself, and typically moves a centre by 0.1 eV, or by 0.3 for an early metal's d and 0.7 for a metal's p."}, "notes": ["Our DFT code projects the states on free atoms' orbitals, made orthogonal by Löwdin's method, and our own script averages over energy, so counts and shares are approximate.", "A shell's centre is the mean energy of the middle 80% of its filled states, over all its element's atoms, and its marks are the means around their 10% and 90% points. Its count includes its share of the bonds, so a formally empty shell has one too.", "What a shell has below the lowest energy that is counted, as in the 2s bands of N, O and F, is left out, so its count can be short.", "Energies are from the valence-band top, and states are counted down to −12 eV. A shell may have gaps between its marks, so its centre is a mean and needn't be a level. Weight in a distant band can pull a mark far out, and the centre too.", "The shares of the highest filled and the lowest empty state are means over any states that are degenerate with them. Those within 0.3 eV can differ, since a flatter band nearby can outweigh that state.", "The rest of the states lies in shells that aren't named, such as most elements' outer s, or in no orbital, as between the atoms. Most metals' empty p shells aren't projected on, so their neighbours' counts and shares take in part of that weight.", "The empty d shell of Sr is projected on for the shares, and not for the counts.", "The d shell of Sr is wide enough to take in part of the neighbours' states, so its weight in the filled states can be too high.", "These states are calculated without spin–orbit coupling, which would split W 5d.", "The remaining notes are on the crystal's structure and ground state.", "In a wide-gap oxide of Ti, V, Nb, Ta, Mo or W, the gap in r²SCAN is typically 0 to 15% below the measured edge of absorption, by our tests."], "values": {"filled_shells": {"W 5d": {"electrons_per_atom": 3.1, "centre_eV": -4.14, "lower_mark_eV": -4.8, "upper_mark_eV": -3.4}, "O 2p": {"electrons_per_atom": 5.1, "centre_eV": -2.05, "lower_mark_eV": -4.4, "upper_mark_eV": -0.4}}, "shares_within_0.3_eV_of_the_valence_band_top_percent": {"O 2p": 96, "Sr 4d": 2, "the rest": 1}, "shares_within_0.3_eV_of_the_conduction_band_bottom_percent": {"W 5d": 64, "O 2p": 23, "Sr 4d": 8, "the rest": 5}, "shares_of_the_highest_filled_state_percent": {"O 2p": 98, "Sr 4d": 2, "the rest": 1}, "shares_of_the_lowest_empty_state_percent": {"W 5d": 68, "O 2p": 17, "Sr 4d": 10, "the rest": 5}}, "structure": {"cell": {"a": 5.612, "b": 5.587, "c": 9.68, "beta": 125.38}, "sites": [["Sr", "4e", 0.2519, 0.0081, 0.7498], ["Mg", "2a", 0, 0, 0], ["W", "2d", 0.5, 0, 0.5], ["O", "4e", 0.2122, 0.003, 0.2593], ["O", "4e", 0.2718, 0.7292, 0.0242], ["O", "4e", 0.2966, 0.246, 0.0244]], "relaxed_in": "r²SCAN", "starting_structure": "a calculated one from the Alexandria database"}, "ground_state": {"method": "r²SCAN", "program": "our DFT code", "energy_above_hull_meV_per_atom": 0, "magnetic_order": "none"}, "run_times": {"this_property": ["Our DFT code, r²SCAN single point with density of states, 2 runs (20 atoms, 100 k-points, 700-point k-mesh for the density of states): 41 s each on 16 vCPUs (AMD EPYC).", "Of these, the runs added for the analysis of the shells (methods run: r²SCAN) used 11 vCPU-minutes.", "Of these, the runs added for the analysis of the band edges (methods run: r²SCAN) used 11 vCPU-minutes.", "A calculation may also rest on runs that weren't added for it."]}}